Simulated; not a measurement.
{"series": "Ions by the loss of X from SiBrX, in the gas", "what_changes": "the ligand X", "about": "These values are gathered from the members' own records, and the series may have further members that aren't given here. A pair of members is compared in the methods that have both. The methods disagree on it if two put it in opposite orders, each by more than any stated margin, and it's otherwise too close to tell if one is within that margin. Signs are counted likewise. A percentage is null where the mean size is within the margin. Agreement between methods doesn't show that they're right.", "quantities": [{"quantity": "the threshold at 0 K of dissociative attachment, with the electron on what is lost, in eV", "methods_and_checks": ["A threshold is the least energy that an electron has to bring for the parts at rest, with no barrier or resonance calculated, and a negative one means that the step gives out energy. Single points in PySCF, in a triple-zeta basis with diffuse functions (quadruple zeta for CCSD(T)), on ωB97X-D3(BJ) structures, with a shared spin–orbit shift and, unless the value is vertical, zero-point energy. A member may never have been made. Each ion has the lowest form that any start reached. Other isomers weren't searched for, and may lie lower. Thresholds of attachment aren't checked against measurements."], "members": [{"member": "e⁻ + SiHBr → SiBr + H⁻ (X = H)", "ωB97M-V": 2.35, "PBE0-D3(BJ)": 2.34, "r²SCAN-D4": 2.26, "B2GP-PLYP-D3(BJ)": 2.47, "CCSD(T)": 2.35}, {"member": "e⁻ + SiMeBr → SiBr + CH3⁻ (X = Me)", "ωB97M-V": 3.11, "PBE0-D3(BJ)": 3.08, "r²SCAN-D4": 2.98, "B2GP-PLYP-D3(BJ)": 3.05, "CCSD(T)": 3.01}, {"member": "e⁻ + SiFBr → SiBr + F⁻ (X = F)", "ωB97M-V": 3.0, "PBE0-D3(BJ)": 2.83, "r²SCAN-D4": 2.88, "B2GP-PLYP-D3(BJ)": 2.84, "CCSD(T)": 2.91}, {"member": "e⁻ + SiClBr → SiBr + Cl⁻ (X = Cl)", "ωB97M-V": 0.9, "PBE0-D3(BJ)": 0.83, "r²SCAN-D4": 0.81, "B2GP-PLYP-D3(BJ)": 0.82, "CCSD(T)": 0.82}, {"member": "e⁻ + SiBr2 → SiBr + Br⁻ (X = Br)", "ωB97M-V": 0.47, "PBE0-D3(BJ)": 0.43, "r²SCAN-D4": 0.4, "B2GP-PLYP-D3(BJ)": 0.42, "CCSD(T)": 0.36}, {"member": "e⁻ + SiBrI → SiBr + I⁻ (X = I)", "ωB97M-V": -0.05, "PBE0-D3(BJ)": -0.03, "r²SCAN-D4": -0.08, "B2GP-PLYP-D3(BJ)": -0.02, "CCSD(T)": -0.12}, {"member": "e⁻ + SiBr(NMe2) → SiBr + NMe2⁻ (X = NMe2, dimethylamido)", "ωB97M-V": 3.57, "PBE0-D3(BJ)": 3.45, "r²SCAN-D4": 3.35, "B2GP-PLYP-D3(BJ)": 3.54, "CCSD(T)": 3.53}, {"member": "e⁻ + SiBr(OMe) → SiBr + OCH3⁻ (X = OMe, methoxo)", "ωB97M-V": 3.32, "PBE0-D3(BJ)": 3.14, "r²SCAN-D4": 3.11, "B2GP-PLYP-D3(BJ)": 3.25, "CCSD(T)": 3.24}], "agreement": {"margin": 0.05, "all methods": {"on_each_member's_sign": {"agree": 7, "disagree": 0, "too_close_to_tell": 1}, "on_each_pair's_order": {"agree": 28, "disagree": 0}}, "PBE0-D3(BJ) against ωB97M-V": {"on_each_member's_sign": {"agree": 7, "disagree": 0, "too_close_to_tell": 1}, "on_each_pair's_order": {"agree": 28, "disagree": 0}, "mean_difference": -0.075, "mean_absolute_difference_as_percent_of_the_mean_size": 3.8, "mean_absolute_difference_in_changes_between_members_as_percent_of_their_mean_size": 5.3}, "r²SCAN-D4 against ωB97M-V": {"on_each_member's_sign": {"agree": 7, "disagree": 0, "too_close_to_tell": 1}, "on_each_pair's_order": {"agree": 28, "disagree": 0}, "mean_difference": -0.12, "mean_absolute_difference_as_percent_of_the_mean_size": 5.7, "mean_absolute_difference_in_changes_between_members_as_percent_of_their_mean_size": 4.7}, "B2GP-PLYP-D3(BJ) against ωB97M-V": {"on_each_member's_sign": {"agree": 7, "disagree": 0, "too_close_to_tell": 1}, "on_each_pair's_order": {"agree": 28, "disagree": 0}, "mean_difference": -0.0375, "mean_absolute_difference_as_percent_of_the_mean_size": 3.6, "mean_absolute_difference_in_changes_between_members_as_percent_of_their_mean_size": 5.6}, "CCSD(T) against ωB97M-V": {"on_each_member's_sign": {"agree": 7, "disagree": 0, "too_close_to_tell": 1}, "on_each_pair's_order": {"agree": 28, "disagree": 0}, "mean_difference": -0.0712, "mean_absolute_difference_as_percent_of_the_mean_size": 3.4, "mean_absolute_difference_in_changes_between_members_as_percent_of_their_mean_size": 2.4}}}, {"quantity": "the threshold at 0 K of dissociative ionisation, in eV", "methods_and_checks": ["A threshold is the least energy that an electron has to bring for the parts at rest, with no barrier or resonance calculated, and a negative one means that the step gives out energy. Single points in PySCF, in a triple-zeta basis with diffuse functions (quadruple zeta for CCSD(T)), on ωB97X-D3(BJ) structures, with a shared spin–orbit shift and, unless the value is vertical, zero-point energy. A member may never have been made. Each ion has the lowest form that any start reached. Other isomers weren't searched for, and may lie lower. The check that follows covers only the members that are marked as within it. On 16 measured thresholds of dissociative ionisation (of halomethanes, three hydrides and three carbonyls), ωB97M-V is off by a mean of 0.25 eV (2.1%), which passes the limit of 3% that was set beforehand, as do its trends."], "members": [{"member": "e⁻ + SiHBr → SiBr⁺ + H + 2 e⁻ (X = H)", "ωB97M-V": 10.22, "PBE0-D3(BJ)": 10.31, "r²SCAN-D4": 10.36, "B2GP-PLYP-D3(BJ)": 10.21, "CCSD(T)": 10.34}, {"member": "e⁻ + SiMeBr → SiBr⁺ + CH3 + 2 e⁻ (X = Me)", "ωB97M-V": 10.27, "PBE0-D3(BJ)": 10.4, "r²SCAN-D4": 10.27, "B2GP-PLYP-D3(BJ)": 10.23, "CCSD(T)": 10.33}, {"member": "e⁻ + SiFBr → SiBr⁺ + F + 2 e⁻ (X = F)", "ωB97M-V": 13.44, "PBE0-D3(BJ)": 13.45, "r²SCAN-D4": 13.6, "B2GP-PLYP-D3(BJ)": 13.43, "CCSD(T)": 13.52}, {"member": "e⁻ + SiClBr → SiBr⁺ + Cl + 2 e⁻ (X = Cl)", "ωB97M-V": 11.59, "PBE0-D3(BJ)": 11.74, "r²SCAN-D4": 11.8, "B2GP-PLYP-D3(BJ)": 11.56, "CCSD(T)": 11.61}, {"member": "e⁻ + SiBr2 → SiBr⁺ + Br + 2 e⁻ (X = Br)", "ωB97M-V": 10.8, "PBE0-D3(BJ)": 11.08, "r²SCAN-D4": 11.15, "B2GP-PLYP-D3(BJ)": 10.88, "CCSD(T)": 10.89}, {"member": "e⁻ + SiBrI → SiBr⁺ + I + 2 e⁻ (X = I)", "ωB97M-V": 9.98, "PBE0-D3(BJ)": 10.33, "r²SCAN-D4": 10.35, "B2GP-PLYP-D3(BJ)": 10.12, "CCSD(T)": 10.09}, {"member": "e⁻ + SiBr(NMe2) → SiBr⁺ + NMe2 + 2 e⁻ (X = NMe2, dimethylamido)", "ωB97M-V": 11.14, "PBE0-D3(BJ)": 11.24, "r²SCAN-D4": 11.18, "B2GP-PLYP-D3(BJ)": 11.23, "CCSD(T)": 11.31}, {"member": "e⁻ + SiBr(OMe) → SiBr⁺ + OCH3 + 2 e⁻ (X = OMe, methoxo)", "ωB97M-V": 11.88, "PBE0-D3(BJ)": 11.9, "r²SCAN-D4": 11.92, "B2GP-PLYP-D3(BJ)": 11.98, "CCSD(T)": 12.05}], "agreement": {"margin": 0.05, "all methods": {"on_each_member's_sign": {"agree": 8, "disagree": 0}, "on_each_pair's_order": {"agree": 24, "disagree": 2, "too_close_to_tell": 2}}, "PBE0-D3(BJ) against ωB97M-V": {"on_each_member's_sign": {"agree": 8, "disagree": 0}, "on_each_pair's_order": {"agree": 26, "disagree": 0, "too_close_to_tell": 2}, "mean_difference": 0.141, "mean_absolute_difference_as_percent_of_the_mean_size": 1.3, "mean_absolute_difference_in_changes_between_members_as_percent_of_their_mean_size": 10.6}, "r²SCAN-D4 against ωB97M-V": {"on_each_member's_sign": {"agree": 8, "disagree": 0}, "on_each_pair's_order": {"agree": 24, "disagree": 1, "too_close_to_tell": 3}, "mean_difference": 0.164, "mean_absolute_difference_as_percent_of_the_mean_size": 1.5, "mean_absolute_difference_in_changes_between_members_as_percent_of_their_mean_size": 12.7}, "B2GP-PLYP-D3(BJ) against ωB97M-V": {"on_each_member's_sign": {"agree": 8, "disagree": 0}, "on_each_pair's_order": {"agree": 27, "disagree": 0, "too_close_to_tell": 1}, "mean_difference": 0.04, "mean_absolute_difference_as_percent_of_the_mean_size": 0.6, "mean_absolute_difference_in_changes_between_members_as_percent_of_their_mean_size": 6.2}, "CCSD(T) against ωB97M-V": {"on_each_member's_sign": {"agree": 8, "disagree": 0}, "on_each_pair's_order": {"agree": 27, "disagree": 0, "too_close_to_tell": 1}, "mean_difference": 0.102, "mean_absolute_difference_as_percent_of_the_mean_size": 0.9, "mean_absolute_difference_in_changes_between_members_as_percent_of_their_mean_size": 4.7}}}, {"quantity": "the threshold at 0 K of dissociative attachment, with the electron on what remains, in eV", "methods_and_checks": ["A threshold is the least energy that an electron has to bring for the parts at rest, with no barrier or resonance calculated, and a negative one means that the step gives out energy. Single points in PySCF, in a triple-zeta basis with diffuse functions (quadruple zeta for CCSD(T)), on ωB97X-D3(BJ) structures, with a shared spin–orbit shift and, unless the value is vertical, zero-point energy. A member may never have been made. Each ion has the lowest form that any start reached. Other isomers weren't searched for, and may lie lower. Thresholds of attachment aren't checked against measurements."], "members": [{"member": "e⁻ + SiHBr → SiBr⁻ + H (X = H)", "ωB97M-V": 1.88, "PBE0-D3(BJ)": 1.5, "r²SCAN-D4": 1.46, "B2GP-PLYP-D3(BJ)": 1.69, "CCSD(T)": 1.72}, {"member": "e⁻ + SiMeBr → SiBr⁻ + CH3 (X = Me)", "ωB97M-V": 1.93, "PBE0-D3(BJ)": 1.59, "r²SCAN-D4": 1.37, "B2GP-PLYP-D3(BJ)": 1.71, "CCSD(T)": 1.71}, {"member": "e⁻ + SiFBr → SiBr⁻ + F (X = F)", "ωB97M-V": 5.1, "PBE0-D3(BJ)": 4.64, "r²SCAN-D4": 4.7, "B2GP-PLYP-D3(BJ)": 4.91, "CCSD(T)": 4.9}, {"member": "e⁻ + SiClBr → SiBr⁻ + Cl (X = Cl)", "ωB97M-V": 3.25, "PBE0-D3(BJ)": 2.94, "r²SCAN-D4": 2.9, "B2GP-PLYP-D3(BJ)": 3.04, "CCSD(T)": 2.99}, {"member": "e⁻ + SiBr2 → SiBr⁻ + Br (X = Br)", "ωB97M-V": 2.46, "PBE0-D3(BJ)": 2.27, "r²SCAN-D4": 2.25, "B2GP-PLYP-D3(BJ)": 2.36, "CCSD(T)": 2.27}, {"member": "e⁻ + SiBrI → SiBr⁻ + I (X = I)", "ωB97M-V": 1.64, "PBE0-D3(BJ)": 1.52, "r²SCAN-D4": 1.45, "B2GP-PLYP-D3(BJ)": 1.61, "CCSD(T)": 1.46}, {"member": "e⁻ + SiBr(NMe2) → SiBr⁻ + NMe2 (X = NMe2, dimethylamido)", "ωB97M-V": 2.8, "PBE0-D3(BJ)": 2.43, "r²SCAN-D4": 2.28, "B2GP-PLYP-D3(BJ)": 2.72, "CCSD(T)": 2.69}, {"member": "e⁻ + SiBr(OMe) → SiBr⁻ + OCH3 (X = OMe, methoxo)", "ωB97M-V": 3.54, "PBE0-D3(BJ)": 3.1, "r²SCAN-D4": 3.02, "B2GP-PLYP-D3(BJ)": 3.46, "CCSD(T)": 3.43}], "agreement": {"margin": 0.05, "all methods": {"on_each_member's_sign": {"agree": 8, "disagree": 0}, "on_each_pair's_order": {"agree": 24, "disagree": 2, "too_close_to_tell": 2}}, "PBE0-D3(BJ) against ωB97M-V": {"on_each_member's_sign": {"agree": 8, "disagree": 0}, "on_each_pair's_order": {"agree": 26, "disagree": 0, "too_close_to_tell": 2}, "mean_difference": -0.326, "mean_absolute_difference_as_percent_of_the_mean_size": 11.5, "mean_absolute_difference_in_changes_between_members_as_percent_of_their_mean_size": 10.5}, "r²SCAN-D4 against ωB97M-V": {"on_each_member's_sign": {"agree": 8, "disagree": 0}, "on_each_pair's_order": {"agree": 24, "disagree": 1, "too_close_to_tell": 3}, "mean_difference": -0.396, "mean_absolute_difference_as_percent_of_the_mean_size": 14.0, "mean_absolute_difference_in_changes_between_members_as_percent_of_their_mean_size": 12.7}, "B2GP-PLYP-D3(BJ) against ωB97M-V": {"on_each_member's_sign": {"agree": 8, "disagree": 0}, "on_each_pair's_order": {"agree": 27, "disagree": 0, "too_close_to_tell": 1}, "mean_difference": -0.137, "mean_absolute_difference_as_percent_of_the_mean_size": 4.9, "mean_absolute_difference_in_changes_between_members_as_percent_of_their_mean_size": 6.5}, "CCSD(T) against ωB97M-V": {"on_each_member's_sign": {"agree": 8, "disagree": 0}, "on_each_pair's_order": {"agree": 27, "disagree": 0, "too_close_to_tell": 1}, "mean_difference": -0.179, "mean_absolute_difference_as_percent_of_the_mean_size": 6.3, "mean_absolute_difference_in_changes_between_members_as_percent_of_their_mean_size": 4.7}}}]}